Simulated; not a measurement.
{"formula": "Zr2TiAgC", "space_group": "P4/mmm", "property": "orbital make-up of the electronic states", "method": {"name": "r²SCAN, with Löwdin's projections of the states", "program": "our DFT code", "known_error": "In our tests on 61 crystals, our DFT code and VASP agreed within 0.05 eV on a centre and 1 point on a share nine times in ten, but another choice of orbitals often changes a share by 10 to 60% of itself, and typically moves a centre by 0.1 eV, or by 0.3 for an early metal's d and 0.7 for a metal's p."}, "notes": ["Our DFT code projects the states on free atoms' orbitals, made orthogonal by Löwdin's method, and our own script averages over energy, so counts and shares are approximate.", "A shell's centre is the mean energy of the middle 80% of its filled states, over all its element's atoms, and its marks are the means around their 10% and 90% points. Its count includes its share of the bonds, so a formally empty shell has one too.", "Energies are from the Fermi level, and states are counted down to −12 eV, or −17 for Zr 4d, Ti 3d and C 2p. A shell may have gaps between its marks, so its centre is a mean and needn't be a level. Weight in a distant band can pull a mark far out, and the centre too.", "Densities of states are of both spins, and are converged to about 5%, except beside narrow peaks and in dips. Those at the Fermi level are averaged over about 0.1 eV, so beside a steep edge they take in its tail.", "The rest of the states lies in shells that aren't named, such as most elements' outer s, or in no orbital, as between the atoms. Most metals' empty p shells aren't projected on, so their neighbours' counts and shares take in part of that weight."], "structure": {"cell": {"a": 4.531, "c": 4.216}, "sites": [["Zr", "2e", 0, 0.5, 0.5], ["Ti", "1a", 0, 0, 0], ["Ag", "1c", 0.5, 0.5, 0], ["C", "1b", 0, 0, 0.5]], "relaxed_in": "r²SCAN", "starting_structure": "a calculated one from the Alexandria database"}, "values": {"filled_shells": {"Zr 4d": {"electrons_per_atom": 3.0, "centre_eV": -2.06, "lower_mark_eV": -5.9, "upper_mark_eV": -0.3}, "Ti 3d": {"electrons_per_atom": 2.7, "centre_eV": -1.68, "lower_mark_eV": -5.1, "upper_mark_eV": -0.3}, "Ag 4d": {"electrons_per_atom": 9.7, "centre_eV": -4.81, "lower_mark_eV": -5.1, "upper_mark_eV": -4.2}, "C 2p": {"electrons_per_atom": 3.4, "centre_eV": -3.33, "lower_mark_eV": -4.9, "upper_mark_eV": -1.7}}, "states_at_the_fermi_level_per_eV_per_atom": 0.53, "mean_states_per_eV_per_atom_in_ranges_from_the_fermi_level": {"−1.5 to 0 eV": 0.82, "−0.3 to 0 eV": 0.6, "0 to 0.3 eV": 0.57, "0 to 1.5 eV": 0.73}, "shares_at_the_fermi_level_percent": {"Zr 4d": 49, "Ti 3d": 32, "Ag 4d": 5, "C 2p": 2, "the rest": 12}, "states_at_the_fermi_level_per_eV_per_atom_of_its_element": {"Zr 4d": 0.64, "Ti 3d": 0.85, "Ag 4d": 0.12, "C 2p": 0.062}}, "ground_state": {"method": "r²SCAN", "program": "our DFT code", "energy_above_hull_meV_per_atom": 97, "magnetic_order": "none"}, "notes_on_the_results": {"notes": ["Within 1.5 eV of the Fermi level the density of states, per eV and atom and averaged over about 0.1 eV, is highest (1.46) at −0.85 eV. It stays above half of that from −1.13 to −0.63 eV. Within 1.5 eV of the Fermi level it is lowest (0.40) at +0.80 eV."]}, "run_times": {"this_property": ["Our DFT code, r²SCAN single point with density of states (5 atoms, 576 k-points, 3,600-point k-mesh for the density of states): 46 s on 4 vCPUs (Intel Xeon)."]}}